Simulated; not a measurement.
{"formula": "Ti4GaAl3", "space_group": "Pmmm", "property": "relaxed structure and formation energy", "method": {"name": "r²SCAN", "program": "dft", "known_error": "On alloys and other crystals with few anions or none in our tests, it missed measured formation enthalpies by 0.05 eV per atom and volumes by 1.5% on average. Its competing phases and elements may have used any of our builds. Put on one zero, their energies agreed within 0.13 meV per atom in nine of ten, but about one magnetic run in fifty ended in another state."}, "notes": ["A learned potential took the relaxation's first steps, and DFT finished it. No distortion of lower symmetry was looked for, except any that an order of spins or orbitals brings, so the crystal may be unstable against one.", "The hull is built from a list of measured and predicted phases of these elements, in the same method. Most of those were relaxed by a learned potential and then loosely by DFT, which in a few left the potential's cell as it was.", "In our tests the cohesive energies of 22 transition metals missed by 0.4 eV per atom on average, and a compound carries its elements' errors in proportion.", "The states at the Fermi level are averaged over about 0.1 eV.", "A label such as Ti1 counts that element's sites, in the structure's order.", "The formation energy is relative to ω-Ti (lower in r²SCAN than its usual form), α-Ga and fcc Al.", "Our list of phases has no other structure of this formula, so none was compared."], "caution": "Some of these results are doubtful; see the notes after them.", "values": {"formation_energy_eV_per_atom": -0.466, "energy_above_hull_meV_per_atom": 6, "cohesive_energy_eV_per_atom": 4.51, "band_gap_eV": 0.0, "states_at_fermi_level_per_eV_per_atom": 0.67, "unenhanced_sommerfeld_coefficient_mJ_per_K2_per_mol_of_atoms": 1.58, "density_g_per_cm3": 4.46, "volume_Å3_per_atom": 15.91, "magnetic_order": "antiferromagnetic", "kind_of_order_is_decided_in_this_method": true, "net_moment_μB_per_formula_unit": 0.0, "dimensions_of_bonding": 3, "is_polar": false, "nearest_neighbours_Å": {"Ti–Ti": 2.79, "Al–Al": 2.8, "Ga–Al": 2.81}, "neighbours": {"Ti1": "4 Ti at 2.79 Å, 4 Ga at 2.83 Å and 4 Al at 2.84 Å [cuboctahedron]", "Ti2": "4 Ti at 2.81 Å and 8 Al at 2.83 Å [cuboctahedron]", "Ti3": "4 Ti (2 at 2.79 and 2 at 2.81 Å), 2 Ga at 2.82 Å and 6 Al (4 at 2.83 and 2 at 2.85 Å) [cuboctahedron]", "Ga": "4 Al at 2.81 Å and 8 Ti (4 at 2.82 and 4 at 2.83 Å) [cuboctahedron]", "Al1": "4 Al at 2.80 Å and 8 Ti (4 at 2.83 and 4 at 2.85 Å) [cuboctahedron]", "Al2": "2 Al at 2.80 Å, 2 Ga at 2.81 Å and 8 Ti (6 at 2.83 and 2 at 2.84 Å) [cuboctahedron]"}, "shortest_distances_of_other_pairs_Å": {"Ga–Ga": 3.96}, "lowest_mixture_of_other_formulas": [{"formula": "TiAl", "space_group": "P4/mmm", "share_of_atoms": 0.417, "formation_energy_eV_per_atom": -0.444, "structure_is_from": "the Materials Project"}, {"formula": "Ti5Ga3", "space_group": "I4/mcm", "share_of_atoms": 0.333, "formation_energy_eV_per_atom": -0.507, "structure_is_from": "the Materials Project"}, {"formula": "TiAl2", "space_group": "I4_1/amd", "share_of_atoms": 0.25, "formation_energy_eV_per_atom": -0.471, "structure_is_from": "the Materials Project"}], "energy_above_that_mixture_meV_per_atom": 6}, "structure": {"cell": {"a": 3.959, "b": 4.049, "c": 7.939}, "sites": [["Ti", "1a", 0, 0, 0], ["Ti", "1c", 0, 0, 0.5], ["Ti", "2s", 0.5, 0, 0.248], ["Ga", "1f", 0.5, 0.5, 0], ["Al", "1h", 0.5, 0.5, 0.5], ["Al", "2r", 0, 0.5, 0.2514]], "relaxed_in": "r²SCAN", "before_relaxation": {"source": "a guess, made by putting other elements into another crystal's structure, and relaxing or resizing it with learned potentials", "space_group": "Pmmm", "cell": {"a": 3.963, "b": 4.056, "c": 7.925}, "sites": [["Ti", "1a", 0, 0, 0], ["Ti", "1c", 0, 0, 0.5], ["Ti", "2s", 0.5, 0, 0.2476], ["Ga", "1f", 0.5, 0.5, 0], ["Al", "1h", 0.5, 0.5, 0.5], ["Al", "2r", 0, 0.5, 0.252]]}}, "notes_on_the_results": {"notes": ["The relaxed crystal is itself among the listed phases, one built by analogy with a form of Ti₄Zn₃Ga.", "DFT often gives a metal weak moments that the real one lacks, so this one's may not be real."]}, "run_times": {"relaxation_and_ground_state": ["The learned potential PET-MAD, first guess at the structure, which DFT may not use (8 atoms): 10 s on 4 vCPUs (AMD EPYC).", "r²SCAN single point, 14 runs (8 atoms): from 16 s (280 k-points, light settings) to 70 s (280 k-points, spin-polarised, light settings) on 4 vCPUs (Intel Xeon), summing to 10 min.", "r²SCAN single point, 11 runs (spin-polarised): from 13 s (16 atoms, 160 k-points, light settings) to 55 s (16 atoms, 400 k-points) on 16 vCPUs (Intel Xeon), summing to 4.4 min.", "r²SCAN relaxation, 5 runs (spin-polarised, 4 steps): from 13 s (8 atoms, 294 k-points) to 90 s (16 atoms, 400 k-points) on 16 vCPUs (Intel Xeon), summing to 2.7 min.", "r²SCAN single point with band energies (16 atoms, 400 k-points, bands at 172 k-points, spin-polarised): 64 s on 16 vCPUs (Intel Xeon).", "Together these used 2.9 vCPU-hours."]}}